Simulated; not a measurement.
{"formula": "Au8Zn2Ga", "space_group": "C2/m", "property": "relaxed structure and formation energy", "method": {"name": "r²SCAN", "program": "dft", "known_error": "On alloys and other crystals with few anions or none in our tests, it missed measured formation enthalpies by 0.05 eV per atom and volumes by 1.5% on average. Its competing phases and elements may have used any of our builds. Put on one zero, their energies agreed within 0.13 meV per atom in nine of ten, but about one magnetic run in fifty ended in another state."}, "notes": ["A learned potential took the relaxation's first steps, and DFT finished it. No distortion of lower symmetry was looked for, except any that an order of spins or orbitals brings, so the crystal may be unstable against one.", "The values with spin–orbit coupling rest on a further run, with no atom moved. All the others leave it out.", "The hull is built from a list of measured and predicted phases of these elements, in the same method. Most of those were relaxed by a learned potential and then loosely by DFT, which in a few left the potential's cell as it was.", "In our tests the cohesive energies of 22 transition metals missed by 0.4 eV per atom on average, and a compound carries its elements' errors in proportion.", "The states at the Fermi level are averaged over about 0.1 eV.", "A label such as Au1 counts that element's sites, in the structure's order.", "The formation energy is relative to fcc Au, hcp Zn and α-Ga.", "Our list of phases has no other structure of this formula, so none was compared."], "values": {"formation_energy_eV_per_atom": -0.127, "energy_above_hull_meV_per_atom": 24, "cohesive_energy_eV_per_atom": 3.14, "band_gap_eV": 0.0, "states_at_fermi_level_per_eV_per_atom": 0.26, "unenhanced_sommerfeld_coefficient_mJ_per_K2_per_mol_of_atoms": 0.6, "density_g_per_cm3": 15.77, "volume_Å3_per_atom": 17.0, "magnetic_order": "none", "formation_energy_with_spin_orbit_eV_per_atom": -0.13, "band_gap_with_spin_orbit_eV": 0.0, "states_at_fermi_level_with_spin_orbit_per_eV_per_atom": 0.26, "dimensions_of_bonding": 3, "is_polar": false, "nearest_neighbours_Å": {"Au–Ga": 2.6, "Au–Zn": 2.65}, "neighbours": {"Au1": "3 Zn (2 at 2.68 and 1 at 3.26 Å), 8 Au at 2.82 to 3.01 Å and 1 Ga at 3.15 Å", "Au2": "1 Ga at 2.60 Å, 3 Zn (1 at 2.74 and 2 at 2.77 Å) and 8 Au at 2.87 to 3.06 Å [distorted cuboctahedron]", "Au3": "3 Zn (2 at 2.65 and 1 at 2.70 Å), 6 Au at 2.82 to 2.92 Å and 2 Ga at 3.35 Å", "Au4": "2 Ga at 2.68 Å, 1 Zn at 2.76 Å and 8 Au at 2.89 to 3.16 Å", "Zn": "10 Au (9 at 2.65 to 2.77 and 1 at 3.26 Å)", "Ga": "12 Au (6 at 2.60 to 2.68 and 6 at 3.15 to 3.35 Å)"}, "shortest_distances_of_other_pairs_Å": {"Zn–Zn": 3.55, "Ga–Ga": 3.99}, "lowest_mixture_of_other_formulas": [{"formula": "Au3Zn", "space_group": "Cmce", "share_of_atoms": 0.727, "formation_energy_eV_per_atom": -0.149, "structure_is_from": "the Materials Project"}, {"formula": "Au3Ga2", "space_group": "Pnma", "share_of_atoms": 0.227, "formation_energy_eV_per_atom": -0.187, "structure_is_from": "Alexandria"}, {"formula": "Au", "share_of_atoms": 0.045}], "energy_above_that_mixture_meV_per_atom": 24}, "structure": {"cell": {"a": 14.67, "b": 3.988, "c": 6.572, "beta": 103.37}, "sites": [["Au", "4i", 0.0996, 0, 0.4794], ["Au", "4i", 0.1689, 0, 0.9407], ["Au", "4i", 0.3282, 0, 0.7436], ["Au", "4i", 0.4733, 0, 0.253], ["Zn", "4i", 0.2946, 0, 0.3215], ["Ga", "2a", 0, 0, 0]], "relaxed_in": "r²SCAN", "before_relaxation": {"source": "a calculated one from the Alexandria database", "space_group": "C2/m", "cell": {"a": 14.815, "b": 4.036, "c": 6.65, "beta": 103.87}, "sites": [["Au", "4i", 0.0996, 0, 0.4753], ["Au", "4i", 0.1703, 0, 0.9365], ["Au", "4i", 0.3321, 0, 0.7525], ["Au", "4i", 0.4703, 0, 0.2549], ["Zn", "4i", 0.2919, 0, 0.327], ["Ga", "2a", 0, 0, 0]]}}, "notes_on_the_results": {"notes": ["The relaxed crystal is itself among the listed phases, one from Alexandria.", "No lower state came from starting with parallel spins."]}, "run_times": {"relaxation_and_ground_state": ["The learned potential PET-MAD, first guess at the structure, which DFT may not use (11 atoms): 10 s on 4 vCPUs (AMD EPYC).", "r²SCAN single point, 2 runs (11 atoms): 15 s (200 k-points, light settings) and 19 s (72 k-points, spin-polarised) on 4 vCPUs (AMD EPYC).", "r²SCAN single point, 3 runs (11 atoms): from 9 s (200 k-points, spin-polarised, light settings) to 14 s (540 k-points) on 16 vCPUs (AMD EPYC), summing to 33 s.", "r²SCAN relaxation (11 atoms, 225 k-points, 5 steps): 13 s on 16 vCPUs (AMD EPYC).", "r²SCAN single point with band energies (11 atoms, 240 k-points, bands at 333 k-points): 17 s on 16 vCPUs (AMD EPYC).", "r²SCAN single point with density of states (11 atoms, 135 k-points, 1,080-point k-mesh for the density of states): 13 s on 16 vCPUs (AMD EPYC).", "r²SCAN+SOC single point with density of states (11 atoms, 135 k-points, 1,080-point k-mesh for the density of states): 56 s on 16 vCPUs (AMD EPYC).", "Together these used 38 vCPU-minutes."]}}